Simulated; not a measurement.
{"formula": "ZnFeSnO4", "space_group": "P4_122", "property": "relaxed structure and formation energy", "method": {"name": "r²SCAN+U (U = 2.5 eV on Fe)", "program": "dft", "known_error": "On oxides and halides with a U in our tests, it missed measured formation enthalpies by 0.03 eV per atom and volumes by 1% on average. Its competing phases and elements may have used any of our builds. Put on one zero, their energies agreed within 0.13 meV per atom in nine of ten, but about one magnetic run in fifty ended in another state."}, "notes": ["A learned potential took the relaxation's first steps, and DFT finished it. No distortion of lower symmetry was looked for, except any that an order of spins or orbitals brings, so the crystal may be unstable against one.", "The values with spin–orbit coupling rest on a further run, with no atom moved and the spins started along c. All the others leave it out.", "The hull is built from a list of measured and predicted phases of these elements, in the same method. Most of those were relaxed by a learned potential and then loosely by DFT, which in a few left the potential's cell as it was.", "The energies of the metals with a U, and of O₂, F₂ and Cl₂, each have a shift that is fitted to measured formation enthalpies.", "A label such as O1 counts that element's sites, in the structure's order.", "The formation energy is relative to hcp Zn, Fe's fitted energy, grey Sn and O₂'s fitted energy.", "Our list of phases has no other structure of this formula, so none was compared.", "Its gap is called direct or indirect in the zone of the magnetic cell, which is twice as large as the crystal's primitive cell and folds its bands.", "In our tests on oxides, the gap in r²SCAN with a U missed measured ones by 0.5 eV on average, and was about as often too wide as too narrow.", "r²SCAN+U can choose the wrong magnetic order, or give one to a crystal that really has none."], "caution": "Some of these results are doubtful; see the notes after them.", "values": {"formation_energy_eV_per_atom": -1.751, "energy_above_hull_meV_per_atom": 0, "band_gap_eV": 0.65, "gap_is_direct": true, "least_direct_gap_eV": 0.65, "density_g_per_cm3": 6.14, "volume_Å3_per_atom": 11.75, "magnetic_order": "antiferromagnetic", "kind_of_order_is_decided_in_this_method": true, "net_moment_μB_per_formula_unit": 0.0, "formation_energy_with_spin_orbit_eV_per_atom": -1.747, "band_gap_with_spin_orbit_eV": 0.65, "dimensions_of_bonding": 3, "is_polar": false, "nearest_neighbours_Å": {"Zn–O": 1.98, "Sn–O": 2.04, "Fe–O": 2.11}, "neighbours": {"Zn": "4 O (2 at 1.98 and 2 at 2.02 Å) [ZnO₄ tetrahedron]", "Fe": "6 O (2 at 2.11, 2 at 2.12 and 2 at 2.22 Å) [FeO₆ octahedron, angles 84 to 99°]", "Sn": "6 O (2 at 2.04, 2 at 2.08 and 2 at 2.11 Å) [SnO₆ octahedron, angles 82 to 97°]", "O1": "1 Zn at 1.98 Å, 1 Sn at 2.04 Å and 2 Fe at 2.11 and 2.12 Å", "O2": "1 Zn at 2.02 Å, 2 Sn at 2.08 and 2.11 Å and 1 Fe at 2.22 Å"}, "shortest_distances_of_other_pairs_Å": {"Fe–Fe": 2.94, "Fe–Sn": 3.08, "Sn–Sn": 3.17, "Zn–Sn": 3.55, "Zn–Fe": 3.57, "Zn–Zn": 3.71}, "lowest_mixture_of_other_formulas": [{"formula": "SnO2", "space_group": "P4_2/mnm", "share_of_atoms": 0.429, "formation_energy_eV_per_atom": -1.968, "structure_is_from": "the Materials Project"}, {"formula": "ZnO", "space_group": "P6_3mc", "share_of_atoms": 0.286, "formation_energy_eV_per_atom": -1.71, "structure_is_from": "the Materials Project"}, {"formula": "Fe3O4", "space_group": "Imma", "share_of_atoms": 0.25, "formation_energy_eV_per_atom": -1.65, "structure_is_from": "the Materials Project"}, {"formula": "Fe", "share_of_atoms": 0.036}], "energy_above_that_mixture_meV_per_atom": -6}, "structure": {"cell": {"a": 6.199, "c": 8.56}, "sites": [["Zn", "4c", 0.256, 0.256, 0.375], ["Fe", "4a", 0, 0.2301, 0], ["Sn", "4b", 0.5, 0.234, 0], ["O", "8d", 0.0082, 0.2598, 0.7544], ["O", "8d", 0.2605, 0.4761, 0.9912]], "relaxed_in": "r²SCAN+U (U = 2.5 eV on Fe)", "before_relaxation": {"source": "a calculated one from the Open Quantum Materials Database", "space_group": "P4_122", "cell": {"a": 6.163, "c": 8.668}, "sites": [["Zn", "4c", 0.2555, 0.2555, 0.375], ["Fe", "4a", 0, 0.2315, 0], ["Sn", "4b", 0.5, 0.2317, 0], ["O", "8d", 0.006, 0.256, 0.7555], ["O", "8d", 0.2573, 0.4762, 0.9914]]}}, "notes_on_the_results": {"notes": ["Through its 4 O, Zn shares corners with 6 Fe and 6 Sn. Through its 6 O, Fe shares edges with 2 Fe and 4 Sn, and corners with 6 Zn. Through its 6 O, Sn shares edges with 4 Fe and 2 Sn, and corners with 6 Zn.", "The lowest calculated mixture of competing phases rests on the fitted energy of Fe, with which that metal's compounds are usually off by 0.1 eV for each of its atoms, and seldom by over 0.3. Alloys and other metal-rich compounds of Fe are left out in r²SCAN+U, and one of them might lower the mixture.", "Occupations of the d shells' natural orbitals, out of 1 for each spin, with U = 2.5 eV on Fe: Fe, majority 1.00 × 3, 0.99 × 2 and minority 0.98, 0.13, 0.09, 0.04, 0.03.", "The electrons with a U may settle in several states, and this is the lowest that a search found in this cell."]}, "run_times": {"relaxation_and_ground_state": ["The learned potential PET-OMat, first guess at the structure, which DFT may not use (28 atoms): 9 s on 4 vCPUs (AMD EPYC).", "r²SCAN+U single point, 5 runs (28 atoms): from 20 s (64 k-points, light settings) to 60 s (36 k-points, spin-polarised) on 4 vCPUs (AMD EPYC), summing to 3.9 min.", "r²SCAN+U single point, 12 runs (spin-polarised): from 15 s (28 atoms, 64 k-points, light settings) to 66 s (28 atoms, 256 k-points) on 16 vCPUs (AMD EPYC), summing to 5.7 min.", "r²SCAN+U search for the lowest filling of the orbitals, 2 runs (spin-polarised, light settings): 47 s (56 atoms, 4 k-points) and 12 min (28 atoms, 8 k-points) on 4 vCPUs (AMD EPYC).", "r²SCAN+U relaxation, 2 runs (spin-polarised): 31 s (28 atoms, 64 k-points, 6 steps) and 52 s (56 atoms, 36 k-points, 5 steps) on 16 vCPUs (AMD EPYC).", "r²SCAN+U single point with band energies, 3 runs (56 atoms, spin-polarised): from 31 s (3×3×3 k-mesh, bands at 10 k-points) to 1.9 min (54 k-points, bands at 44 k-points) on 16 vCPUs (AMD EPYC), summing to 3.2 min.", "r²SCAN+U+SOC single point with band energies (56 atoms, 3×3×3 k-mesh, bands at 10 k-points): 2.1 min on 16 vCPUs (AMD EPYC).", "Together these used 4.5 vCPU-hours."]}}